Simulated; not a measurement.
{"formula": "Ca4Ag3Si", "space_group": "R-3m", "property": "plasma frequency and Fermi velocity", "method": {"name": "r²SCAN", "program": "The DFT code and BoltzTraP2 26.3.1", "known_error": "In our tests on 28 metals, its plasma frequencies missed the measured ones by 13% in the median and were mostly too high, most of all in the magnets Fe and FeSn, at 1.7 and 2.6 times the measured."}, "notes": ["BoltzTraP2 interpolated the bands from 132 irreducible k-points. The sums over the Fermi surface are at 300 K, without spin–orbit coupling. The plasma frequency is Drude's, unscreened. All electrons are taken to have one mean free path λ, which isn't calculated. Correlations that make electrons heavier are left out."], "structure": {"cell": {"a": 5.145, "c": 25.596}, "sites": [["Ca", "6c", 0, 0, 0.1282], ["Ca", "6c", 0, 0, 0.3783], ["Ag", "3a", 0, 0, 0], ["Ag", "6c", 0, 0, 0.2555], ["Si", "3b", 0, 0, 0.5]], "relaxed_in": "r²SCAN", "starting_structure": "a calculated one from the Alexandria database"}, "values": {"plasma_frequency_eV": 3.97, "rms_fermi_velocity_1e5_m_per_s": 5.81, "resistivity_times_mean_free_path_1e-16_ohm_m2": 20.1, "lowest_plasma_frequency_eV": 3.81, "highest_plasma_frequency_eV": 4.05, "resistivity_times_mean_free_path_along_best_axis_1e-16_ohm_m2": 19.0, "resistivity_times_mean_free_path_along_worst_axis_1e-16_ohm_m2": 22.8}, "ground_state": {"method": "r²SCAN", "program": "dft", "energy_above_hull_meV_per_atom": 39, "magnetic_order": "none"}, "notes_on_the_results": {"notes": ["The plasma frequency is 4.05 eV in the ab plane and 3.81 along c, with a root mean square of 3.97. On their own k-mesh, these sums have 0.44 states per eV and atom at the Fermi level.", "The resistivity times λ is 19.0 × 10⁻¹⁶ Ω m² in the ab plane and 22.8 along c, with a harmonic mean of 20.1."]}, "run_times": {"this_property": ["r²SCAN single point with band energies (8 atoms, 256 k-points, bands at 50 k-points): 25 s on 4 vCPUs (AMD EPYC).", "r²SCAN single point with band energies, 2 runs (8 atoms, 256 k-points): 9 s (bands at 132 k-points) and 11 s (bands at 320 k-points) on 16 vCPUs (AMD EPYC).", "BoltzTraP2, band interpolation and Boltzmann transport, 2 runs (8 atoms, 4 bands): 4 s (50 irreducible k-points) and 4 s (132 irreducible k-points) on 4 vCPUs (AMD EPYC).", "Together these used 7.5 vCPU-minutes."]}}